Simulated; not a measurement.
{"formula": "V2Pd3Pt", "space_group": "Pmm2", "property": "electric field gradients and quadrupole couplings", "method": {"name": "r²SCAN", "program": "our DFT code", "known_error": "These runs use our DFT code's usual PAW data, as the ground state did."}, "notes": ["The gradients are for atoms at rest. Vzz is the tensor's principal value of largest size. A coupling is the size of eQVzz/h, for the isotope's tabulated quadrupole moment Q (Stone, IAEA, INDC(NDS)-0833, 2021). A site's number counts its element's sites in the structure's order.", "Spin–orbit coupling is left out, which can move the gradients at and beside Pt. In our tests it moved some heavy elements' by next to nothing, and Bi's in Bi₂Se₃ by over half.", "We haven't compared a gradient at Pt with measurement, so the known error doesn't cover it.", "The gradients are those of the magnetic state, whose order, uneven filling of the orbitals or slight distortion can give a site a gradient or an asymmetry that the structure's symmetry forbids. Where it makes a site's atoms differ, the largest is given. An NQR line leaves out the hyperfine field of that order, which would split it.", "The remaining notes are on the crystal's structure and ground state.", "r²SCAN can give a metal moments that are too large, or that the real one lacks, and can choose the wrong order."], "caution": "Some of these results are doubtful; see the notes after them.", "structure": {"cell": {"a": 2.739, "b": 3.812, "c": 8.297}, "sites": [["V", "1a", 0, 0, 0], ["V", "1d", 0.5, 0.5, 0.4977], ["Pd", "1a", 0, 0, 0.3369], ["Pd", "1a", 0, 0, 0.661], ["Pd", "1d", 0.5, 0.5, 0.8314], ["Pt", "1d", 0.5, 0.5, 0.1592]], "relaxed_in": "r²SCAN", "starting_structure": "a calculated one from the Open Quantum Materials Database"}, "values": {"sites": {"V1": {"Vzz_1e21_V_per_m2": 3.11, "asymmetry": 0.46, "isotope": "51V", "quadrupole_coupling_size_MHz": 3.92, "highest_NQR_line_MHz": 0.821}, "V2": {"Vzz_1e21_V_per_m2": 2.55, "asymmetry": 0.83, "isotope": "51V", "quadrupole_coupling_size_MHz": 3.2, "highest_NQR_line_MHz": 0.636}, "Pd1": {"Vzz_1e21_V_per_m2": 4.28, "asymmetry": 0.06, "isotope": "105Pd", "quadrupole_coupling_size_MHz": 68.3, "highest_NQR_line_MHz": 20.5}, "Pd2": {"Vzz_1e21_V_per_m2": 4.15, "asymmetry": 0.13, "isotope": "105Pd", "quadrupole_coupling_size_MHz": 66.3, "highest_NQR_line_MHz": 19.8}, "Pd3": {"Vzz_1e21_V_per_m2": 4.36, "asymmetry": 0.16, "isotope": "105Pd", "quadrupole_coupling_size_MHz": 69.6, "highest_NQR_line_MHz": 20.8}, "Pt": {"Vzz_1e21_V_per_m2": 11.4, "asymmetry": 0.23, "Vzz_axis": "along b"}}}, "ground_state": {"method": "r²SCAN", "program": "our DFT code", "energy_above_hull_meV_per_atom": 11, "magnetic_order": "antiferromagnetic"}, "notes_on_the_results": {"notes": ["By Löwdin's projections in our DFT code, Pt's d orbitals hold 8.97 electrons, and dxy + dx²−y² − (dxz + dyz)/2 − dz² is +0.01, with z along the axis of Vzz. These counts move charge from anions to cations, so they compare only between sites with like neighbours, and to about 0.03 electron. A positive imbalance makes Vzz more positive, but uneven p orbitals, which aren't counted, often outweigh it.", "The gradient at Pd1, Pd2, Pd3 and Pt is what is left of large parts that cancel. In our repeats of gradients over 0.3 × 10²¹ V/m² that passed our other checks, our DFT code's and VASP's sizes differed by over a quarter at 3 of 36 sites of Pd.", "At V1, V2, Pd1, Pd2 and Pd3, a coarser mesh of k-points may change the gradient by up to a quarter, or by 0.04 × 10²¹ V/m² where it is small.", "Where the asymmetry is near 1, Vzz's sign and axis say little.", "The remaining notes are on the crystal's structure and ground state.", "In its magnetic order, a distortion strains the crystal by up to 0.2%, which is averaged out in the structure that is given."]}, "run_times": {"this_property": ["Our DFT code, r²SCAN single point with electric field gradients (12 atoms, 1,064 k-points, spin-polarised): 2.2 min on 16 vCPUs (Intel Xeon).", "Our DFT code, r²SCAN single point with electric field gradients on a coarser k-mesh as a check (12 atoms, 486 k-points, spin-polarised): 90 s on 16 vCPUs (Intel Xeon).", "Our DFT code, r²SCAN single point (12 atoms, 486 k-points, spin-polarised): 1.7 min on 16 vCPUs (AMD EPYC).", "Together these used 87 vCPU-minutes."]}}